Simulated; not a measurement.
{"material": "amorphous SiO₂/largely crystalline HfO₂ with an oxide layer of Sc", "family": "dipole layers between amorphous silica and largely crystalline hafnia", "design": {"dopant": "Sc", "codopant": null, "share": 50}, "added_cations_1e14_per_cm2": {"Sc": 7.26}, "method": "Learned potentials made this structure. NEP89 quenched the two films, and PET-MAD relaxed them, and then, with every mass set to 25 u, melted the middle of the stack at 5000 K, held it at 3200 K for 4.5 ps, cooled it to 1400 K in 9 ps and then to 100 K, and relaxed it. r²SCAN at 500 eV (PAW, Γ point, dipole correction) then relaxed it for up to 12 steps, towards 0.12 eV/Å. Atoms tagged 0 stayed where the potentials put them, and those tagged 2 moved as one body. The undoped stacks' and crystalline oxides' values were calculated beforehand in the DFT code, with the same PAW files. A threshold shift is the vacuum step of a blank, which is the same stack with a layer of HfO₂, less this stack's.", "check_against_measurements": "This method missed its check: for six elements, differences between mean shifts were 0.32 V off, where 0.25 was allowed and predicting no change gives 0.44. That supports a large change's direction, and not its size. The other quantities are unchecked. Measured with Sc alone, in other stacks: −0.05 V for a whole film of its oxide, with fixed charge taken out (Adachi et al., ECS Transactions 11(4), 157, 2007).", "limits": "There is no silicon channel, gate metal or fixed charge, and the layer was put at the interface by hand. The potentials have no explicit long-range electrostatics. PET-MAD's energies favour large dipoles more than r²SCAN's do, so it probably exaggerates differences between layers. The slab's free faces can set its gap. The melt's height is fixed by an assumed volume for each oxide, which the added thickness mostly repeats.", "note": "This is one small glass. Its step scatters from glass to glass by 0.6 to 1.2 V, depending on the layer, so only the mean of many is a prediction. A state's shares are as the DFT code divides it among the atoms, and another division would give other shares.", "zero_of_the_shifts": "The blank only adds HfO₂ to HfO₂, which should shift nothing, yet its vacuum step lies 0.26 ± 0.05 V from that of the stack with no layer, for an unknown cause. So the zero of these shifts is unsure by about that much, and those from the blank were mostly more negative than the measured ones. This layer's mean shift is negative from the blank and positive from the stack with no layer, so the calculation doesn't show which way it moves a threshold.", "threshold_shift_of_all_cells_V": {"mean": -0.062, "standard_error": 0.065, "cells": 127, "mean_from_the_stack_with_no_layer": 0.209}, "r2SCAN": {"vacuum_step_hafnia_less_silica_eV": -0.212, "slab_gap_eV": 3.6, "highest_filled_state_shares": {"O": 0.95, "Si": 0.0, "Hf": 0.04, "Sc": 0.01}, "lowest_empty_state_shares": {"O": 0.52, "Si": 0.3, "Hf": 0.0, "Sc": 0.18}, "threshold_shift_V": -1.288, "largest_force_left_eV_per_angstrom": 0.069, "dopants": {"Sc": {"effective_coordination_number": 4.89, "oxygen_bond_angstrom": 2.076, "share_of_its_oxygens_on_Si": 0.3, "share_of_its_oxygens_on_Hf": 0.73}}, "Si_O_Si_bridges": 44, "oxygens_on_one_Si": 8, "O_O_bonds": 0}, "structure_from_the_learned_potentials": {"cell_angstrom": [10.5, 10.5, 29.0], "elements": "O Si O O O O Si O O O Si O O O Si O O Si O Si O Si O O O Si O Si Si O Si Si O O O O Si O O O O O Si O O O O O Si Si Si Si O O O O O O O O Si O O Si Si Si O O Si O Si O O Hf O Hf Hf Hf Hf O Hf O Hf Hf O O Hf O Hf O Hf O Hf O O Hf O O O Hf O Hf O O O O O O O O O O Hf O O O O O O O O O O O Hf Hf Hf O Hf O O Hf O O O O Hf O Hf O Hf O O O Sc Sc Sc Sc O Sc O O O O O O O Sc O Sc O O O Sc", "tags": "01010000100110100100010101110100001000111101111011010101101111101001001111221122122112121211222211111221222112212122211112221221111212111222212111111111111111111111", "positions_angstrom": [[2.121, 7.28, 5.348], [6.496, 9.408, 9.884], [10.264, 1.556, 8.083], [5.806, 2.354, 11.863], [2.691, 8.242, 7.837], [8.355, 8.876, 6.902], [4.831, 10.38, 6.231], [0.05, 10.174, 6.122], [5.911, 7.022, 17.668], [6.27, 8.581, 8.47], [0.687, 0.964, 6.859], [2.617, 9.124, 11.213], [1.412, 2.562, 10.046], [10.127, 7.461, 5.719], [1.742, 7.827, 11.49], [0.096, 8.623, 8.135], [5.405, 4.219, 6.498], [5.111, 5.775, 10.256], [1.073, 3.748, 7.688], [0.381, 2.865, 8.842], [3.674, 9.359, 5.653], [9.122, 3.738, 10.882], [3.021, 3.514, 5.824], [7.684, 0.449, 12.457], [0.8, 4.905, 5.364], [5.836, 3.443, 13.092], [9.582, 9.604, 14.135], [2.67, 0.952, 13.546], [0.868, 6.426, 5.931], [6.995, 4.607, 12.992], [1.425, 3.586, 6.112], [3.498, 0.993, 8.454], [4.831, 1.484, 5.757], [4.603, 10.494, 7.824], [6.636, 0.55, 9.974], [6.742, 6.724, 6.74], [9.913, 8.779, 6.672], [4.023, 2.496, 8.056], [3.522, 0.727, 10.037], [2.015, 4.176, 12.128], [9.817, 1.776, 17.837], [8.742, 5.258, 11.261], [6.857, 8.356, 6.984], [3.765, 5.541, 10.961], [2.462, 6.823, 12.548], [9.722, 3.828, 9.394], [6.372, 6.248, 11.03], [1.055, 6.288, 7.55], [3.115, 5.202, 12.691], [7.543, 5.868, 12.157], [1.317, 7.613, 8.44], [0.608, 9.124, 13.879], [0.813, 2.128, 5.709], [0.425, 8.455, 12.341], [2.126, 0.716, 7.602], [3.939, 0.336, 12.669], [1.693, 1.545, 12.402], [6.137, 9.443, 5.988], [7.997, 2.611, 10.78], [1.329, 7.256, 10.033], [3.86, 10.138, 11.199], [10.192, 3.168, 11.936], [7.942, 7.218, 12.901], [5.452, 5.758, 7.111], [7.035, 1.432, 11.297], [3.242, 7.932, 6.32], [4.287, 6.706, 6.504], [5.142, 9.194, 10.808], [4.372, 2.923, 6.513], [5.309, 5.519, 8.718], [1.244, 2.87, 11.649], [7.837, 8.818, 10.53], [4.402, 8.065, 15.23], [7.871, 5.925, 17.515], [2.59, 3.298, 21.631], [4.34, 4.712, 22.117], [4.397, 5.534, 18.148], [9.527, 3.066, 19.559], [4.34, 9.96, 22.13], [6.095, 5.824, 21.837], [6.116, 8.301, 19.479], [9.589, 3.295, 21.635], [0.84, 4.71, 22.117], [2.569, 8.346, 19.525], [9.451, 4.521, 18.12], [2.59, 0.572, 21.834], [9.587, 8.31, 19.435], [4.339, 8.586, 23.602], [2.726, 7.119, 15.309], [7.836, 3.337, 23.59], [4.249, 0.548, 18.444], [7.879, 4.526, 16.052], [9.591, 2.044, 23.219], [2.589, 8.546, 21.647], [4.337, 3.34, 23.588], [0.841, 9.958, 22.13], [2.599, 6.709, 17.211], [0.804, 4.348, 16.288], [7.838, 9.624, 19.886], [0.791, 5.515, 18.082], [2.633, 9.687, 18.052], [7.842, 4.71, 22.12], [0.84, 6.144, 23.648], [7.765, 7.289, 15.972], [4.341, 0.901, 23.647], [6.087, 3.3, 21.633], [6.088, 8.548, 21.647], [0.799, 4.45, 19.913], [7.841, 4.256, 20.121], [0.841, 0.9, 23.649], [0.843, 3.339, 23.588], [0.848, 7.996, 15.034], [2.591, 7.291, 23.226], [6.275, 4.539, 18.13], [7.846, 6.144, 23.651], [9.59, 0.567, 21.839], [6.092, 0.573, 21.837], [2.6, 4.419, 18.114], [9.575, 9.657, 17.829], [5.706, 1.869, 17.817], [0.78, 9.661, 19.975], [9.592, 5.822, 21.833], [9.588, 8.544, 21.646], [4.34, 6.145, 23.646], [6.147, 3.09, 19.578], [7.839, 9.958, 22.132], [6.091, 2.048, 23.218], [0.851, 1.916, 19.852], [2.552, 3.022, 19.574], [4.396, 4.444, 19.926], [4.293, 1.887, 19.926], [2.591, 2.049, 23.216], [4.384, 9.687, 20.014], [2.589, 5.824, 21.832], [2.952, 1.989, 14.722], [4.231, 7.17, 19.5], [7.883, 0.539, 17.861], [7.841, 0.899, 23.652], [9.592, 7.29, 23.226], [0.841, 8.586, 23.602], [6.092, 7.293, 23.228], [5.962, 9.693, 17.926], [7.836, 8.584, 23.604], [9.782, 7.02, 17.537], [0.909, 0.545, 18.408], [9.507, 3.225, 16.213], [6.116, 8.43, 16.188], [6.248, 3.33, 16.297], [7.678, 9.898, 15.934], [2.671, 3.659, 15.861], [9.673, 2.044, 14.677], [4.464, 4.423, 16.341], [0.926, 7.153, 19.441], [1.845, 10.117, 14.058], [7.866, 7.142, 19.348], [2.754, 5.335, 14.382], [7.767, 1.917, 16.416], [8.588, 8.959, 12.278], [7.798, 1.829, 19.456], [9.288, 8.501, 16.074], [2.622, 1.736, 17.901], [6.223, 2.568, 14.389], [4.486, 4.319, 13.014], [8.102, 1.048, 14.56]]}, "structure_after_r2SCAN": {"cell_angstrom": [10.5, 10.5, 29.0], "elements": "O Si O O O O Si O O O Si O O O Si O O Si O Si O Si O O O Si O Si Si O Si Si O O O O Si O O O O O Si O O O O O Si Si Si Si O O O O O O O O Si O O Si Si Si O O Si O Si O O Hf O Hf Hf Hf Hf O Hf O Hf Hf O O Hf O Hf O Hf O Hf O O Hf O O O Hf O Hf O O O O O O O O O O Hf O O O O O O O O O O O Hf Hf Hf O Hf O O Hf O O O O Hf O Hf O Hf O O O Sc Sc Sc Sc O Sc O O O O O O O Sc O Sc O O O Sc", "tags": "01010000100110100100010101110100001000111101111011010101101111101001001111221122122112121211222211111221222112212122211112221221111212111222212111111111111111111111", "positions_angstrom": [[2.121, 7.28, 5.348], [6.476, 9.394, 9.867], [10.264, 1.556, 8.083], [5.729, 2.33, 11.718], [2.691, 8.242, 7.837], [8.355, 8.876, 6.902], [4.831, 10.38, 6.231], [0.05, 10.174, 6.122], [5.7, 6.664, 17.56], [6.27, 8.581, 8.47], [0.687, 0.964, 6.859], [2.596, 9.032, 11.162], [1.385, 2.499, 10.04], [10.127, 7.461, 5.719], [1.718, 7.743, 11.471], [0.096, 8.623, 8.135], [5.405, 4.219, 6.498], [5.036, 5.686, 10.257], [1.073, 3.748, 7.688], [0.381, 2.865, 8.842], [3.674, 9.359, 5.653], [9.061, 3.697, 10.844], [3.021, 3.514, 5.824], [7.578, 0.376, 12.331], [0.8, 4.905, 5.364], [5.741, 3.341, 13.017], [9.481, 9.461, 14.07], [2.564, 0.804, 13.502], [0.868, 6.426, 5.931], [6.908, 4.5, 12.964], [1.425, 3.586, 6.112], [3.498, 0.993, 8.454], [4.831, 1.484, 5.757], [4.603, 10.494, 7.824], [6.61, 0.526, 9.861], [6.742, 6.724, 6.74], [9.913, 8.779, 6.672], [4.023, 2.496, 8.056], [3.494, 0.685, 10.028], [1.922, 4.064, 12.124], [9.636, 1.378, 17.694], [8.648, 5.201, 11.242], [6.857, 8.356, 6.984], [3.676, 5.398, 10.909], [2.426, 6.72, 12.509], [9.727, 3.836, 9.386], [6.259, 6.189, 11.074], [1.055, 6.288, 7.55], [3.018, 5.092, 12.682], [7.453, 5.784, 12.161], [1.317, 7.613, 8.44], [0.506, 8.984, 13.848], [0.813, 2.128, 5.709], [0.381, 8.341, 12.295], [2.126, 0.716, 7.602], [3.862, 0.238, 12.649], [1.573, 1.415, 12.376], [6.137, 9.443, 5.988], [7.942, 2.575, 10.667], [1.307, 7.191, 10.007], [3.82, 10.069, 11.169], [10.103, 3.077, 11.894], [7.871, 7.14, 12.894], [5.452, 5.758, 7.111], [6.974, 1.404, 11.192], [3.242, 7.932, 6.32], [4.287, 6.706, 6.504], [5.134, 9.179, 10.796], [4.372, 2.923, 6.513], [5.309, 5.519, 8.718], [1.157, 2.764, 11.641], [7.809, 8.768, 10.49], [4.197, 7.846, 15.173], [7.664, 5.563, 17.404], [2.378, 2.785, 21.503], [4.129, 4.199, 21.989], [4.214, 5.148, 18.081], [9.318, 2.616, 19.428], [4.128, 9.446, 22.002], [5.883, 5.311, 21.708], [5.92, 7.889, 19.366], [9.377, 2.781, 21.507], [0.628, 4.197, 21.989], [2.366, 7.882, 19.375], [9.232, 4.124, 18.019], [2.378, 0.059, 21.706], [9.381, 7.877, 19.322], [4.127, 8.072, 23.474], [2.537, 6.922, 15.342], [7.624, 2.824, 23.461], [4.04, 0.132, 18.324], [7.667, 4.193, 15.932], [9.379, 1.53, 23.09], [2.378, 8.033, 21.519], [4.125, 2.827, 23.459], [0.629, 9.445, 22.002], [2.413, 6.407, 17.217], [0.581, 4.074, 16.157], [7.641, 9.163, 19.782], [0.564, 5.114, 18.005], [2.429, 9.256, 17.915], [7.63, 4.197, 21.992], [0.628, 5.631, 23.519], [7.57, 6.956, 15.88], [4.129, 0.388, 23.519], [5.876, 2.787, 21.505], [5.876, 8.034, 21.519], [0.598, 3.978, 19.778], [7.632, 3.773, 19.991], [0.629, 0.387, 23.52], [0.631, 2.826, 23.459], [0.698, 7.831, 14.985], [2.379, 6.778, 23.098], [6.086, 4.162, 18.036], [7.634, 5.631, 23.522], [9.378, 0.054, 21.711], [5.88, 0.059, 21.708], [2.4, 4.023, 17.97], [9.346, 9.252, 17.698], [5.413, 1.533, 17.661], [0.57, 9.196, 19.834], [9.38, 5.309, 21.704], [9.377, 8.03, 21.517], [4.128, 5.632, 23.518], [5.932, 2.652, 19.446], [7.627, 9.444, 22.004], [5.879, 1.535, 23.089], [0.642, 1.462, 19.748], [2.343, 2.584, 19.436], [4.176, 3.967, 19.792], [4.076, 1.416, 19.821], [2.379, 1.536, 23.088], [4.178, 9.222, 19.863], [2.377, 5.311, 21.703], [2.863, 1.818, 14.679], [4.044, 6.719, 19.44], [7.703, 0.132, 17.699], [7.629, 0.386, 23.524], [9.38, 6.777, 23.098], [0.629, 8.072, 23.474], [5.88, 6.78, 23.1], [5.814, 9.338, 17.814], [7.624, 8.071, 23.475], [9.592, 6.636, 17.412], [0.704, 0.119, 18.302], [9.299, 2.918, 16.11], [5.943, 8.114, 16.087], [6.022, 3.004, 16.21], [7.478, 9.565, 15.753], [2.479, 3.464, 15.782], [9.404, 1.852, 14.499], [4.291, 4.168, 16.22], [0.704, 6.7, 19.368], [1.751, 9.963, 14.014], [7.665, 6.701, 19.24], [2.59, 5.192, 14.35], [7.552, 1.592, 16.326], [8.536, 8.868, 12.231], [7.574, 1.379, 19.288], [9.101, 8.151, 15.94], [2.399, 1.308, 17.804], [6.087, 2.367, 14.247], [4.396, 4.229, 13.0], [7.854, 0.832, 14.449]]}, "run_times": ["melt and quench of 2 cells with the learned potential PET-MAD, 64 runs (164 atoms): 3,988 to 5,623 s each on 4 vCPUs (AMD EPYC).", "r²SCAN relaxation, 127 runs (164 atoms): 100 to 1,087 s each on 16 vCPUs (AMD EPYC, Intel Xeon).", "HSE06 single point, 4 runs (164 atoms): 388 to 533 s each on 16 vCPUs (AMD EPYC)."]}